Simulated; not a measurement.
{"series": "Ions by the loss of OMe from Ru(OMe)ₙ, in the gas", "what_changes": "the number of OMe ligands, n", "about": "These values are gathered from the members' own records, and the series may have further members that aren't given here. A pair of members is compared in the methods that have both. The methods disagree on it if two put it in opposite orders, each by more than any stated margin, and it's otherwise too close to tell if one is within that margin. Signs are counted likewise. A percentage is null where the mean size is within the margin. Agreement between methods doesn't show that they're right.", "quantities": [{"quantity": "the threshold at 0 K of dissociative attachment, with the electron on what is lost, in eV", "methods_and_checks": ["A threshold is the least energy that an electron has to bring for the parts at rest, with no barrier or resonance calculated, and a negative one means that the step gives out energy. Single points in PySCF, in a triple-zeta basis with diffuse functions (quadruple zeta for CCSD(T)), on ωB97X-D3(BJ) structures, with a shared spin–orbit shift and, unless the value is vertical, zero-point energy. A member may never have been made. Each ion has the lowest form that any start reached. Other isomers weren't searched for, and may lie lower. Thresholds of attachment aren't checked against measurements."], "members": [{"member": "e⁻ + Ru(OMe) → Ru + OCH3⁻", "note": "One determinant may give only part of the spin–orbit lowering of the free Ru, so thresholds that produce it may be too high.", "ωB97M-V": 1.42, "PBE0-D3(BJ)": 1.26, "r²SCAN-D4": 1.42, "B2GP-PLYP-D3(BJ)": 1.28, "CCSD(T)": 1.25}, {"member": "e⁻ + Ru(OMe)2 → Ru(OMe) + OCH3⁻", "ωB97M-V": 1.84, "PBE0-D3(BJ)": 2.0, "r²SCAN-D4": 2.09, "B2GP-PLYP-D3(BJ)": 2.01, "CCSD(T)": 2.08}, {"member": "e⁻ + Ru(OMe)3 → Ru(OMe)2 + OCH3⁻", "ωB97M-V": 1.29, "PBE0-D3(BJ)": 1.28, "r²SCAN-D4": 1.5, "B2GP-PLYP-D3(BJ)": 1.41, "CCSD(T)": 1.36}], "agreement": {"margin": 0.05, "all methods": {"on_each_member's_sign": {"agree": 3, "disagree": 0}, "on_each_pair's_order": {"agree": 2, "disagree": 1}}, "PBE0-D3(BJ) against ωB97M-V": {"on_each_member's_sign": {"agree": 3, "disagree": 0}, "on_each_pair's_order": {"agree": 2, "disagree": 0, "too_close_to_tell": 1}, "mean_difference": -0.00333, "mean_absolute_difference_as_percent_of_the_mean_size": 7.3, "mean_absolute_difference_in_changes_between_members_as_percent_of_their_mean_size": 58.2}, "r²SCAN-D4 against ωB97M-V": {"on_each_member's_sign": {"agree": 3, "disagree": 0}, "on_each_pair's_order": {"agree": 2, "disagree": 1}, "mean_difference": 0.153, "mean_absolute_difference_as_percent_of_the_mean_size": 10.1, "mean_absolute_difference_in_changes_between_members_as_percent_of_their_mean_size": 45.5}, "B2GP-PLYP-D3(BJ) against ωB97M-V": {"on_each_member's_sign": {"agree": 3, "disagree": 0}, "on_each_pair's_order": {"agree": 2, "disagree": 1}, "mean_difference": 0.05, "mean_absolute_difference_as_percent_of_the_mean_size": 9.5, "mean_absolute_difference_in_changes_between_members_as_percent_of_their_mean_size": 56.4}, "CCSD(T) against ωB97M-V": {"on_each_member's_sign": {"agree": 3, "disagree": 0}, "on_each_pair's_order": {"agree": 2, "disagree": 1}, "mean_difference": 0.0467, "mean_absolute_difference_as_percent_of_the_mean_size": 10.5, "mean_absolute_difference_in_changes_between_members_as_percent_of_their_mean_size": 74.5}}}, {"quantity": "the threshold at 0 K of dissociative ionisation, in eV", "methods_and_checks": ["A threshold is the least energy that an electron has to bring for the parts at rest, with no barrier or resonance calculated, and a negative one means that the step gives out energy. Single points in PySCF, in a triple-zeta basis with diffuse functions (quadruple zeta for CCSD(T)), on ωB97X-D3(BJ) structures, with a shared spin–orbit shift and, unless the value is vertical, zero-point energy. A member may never have been made. Each ion has the lowest form that any start reached. Other isomers weren't searched for, and may lie lower. The check that follows covers only the members that are marked as within it. On 16 measured thresholds of dissociative ionisation (of halomethanes, three hydrides and three carbonyls), ωB97M-V is off by a mean of 0.25 eV (2.1%), which passes the limit of 3% that was set beforehand, as do its trends."], "members": [{"member": "e⁻ + Ru(OMe) → Ru⁺ + OCH3 + 2 e⁻", "note": "One determinant may give only part of the spin–orbit lowering of the free Ru⁺, so thresholds that produce it may be too high.", "ωB97M-V": 9.76, "PBE0-D3(BJ)": 9.94, "r²SCAN-D4": 10.32, "B2GP-PLYP-D3(BJ)": 9.94, "CCSD(T)": 10.01}, {"member": "e⁻ + Ru(OMe)2 → Ru(OMe)⁺ + OCH3 + 2 e⁻", "ωB97M-V": 10.61, "PBE0-D3(BJ)": 10.6, "r²SCAN-D4": 10.73, "B2GP-PLYP-D3(BJ)": 10.72, "CCSD(T)": 10.88}, {"member": "e⁻ + Ru(OMe)3 → Ru(OMe)2⁺ + OCH3 + 2 e⁻", "note": "The methods disagree on the spin of Ru(OMe)2⁺: the quartet is lower in r²SCAN-D4, by up to 0.07 eV. The relaxed Ru(OMe)2⁺ is taken as the doublet in every method.", "ωB97M-V": 10.45, "PBE0-D3(BJ)": 10.42, "r²SCAN-D4": 10.52, "B2GP-PLYP-D3(BJ)": 10.33, "CCSD(T)": 10.44}], "agreement": {"margin": 0.05, "all methods": {"on_each_member's_sign": {"agree": 3, "disagree": 0}, "on_each_pair's_order": {"agree": 3, "disagree": 0}}, "PBE0-D3(BJ) against ωB97M-V": {"on_each_member's_sign": {"agree": 3, "disagree": 0}, "on_each_pair's_order": {"agree": 3, "disagree": 0}, "mean_difference": 0.0467, "mean_absolute_difference_as_percent_of_the_mean_size": 0.7, "mean_absolute_difference_in_changes_between_members_as_percent_of_their_mean_size": 24.7}, "r²SCAN-D4 against ωB97M-V": {"on_each_member's_sign": {"agree": 3, "disagree": 0}, "on_each_pair's_order": {"agree": 3, "disagree": 0}, "mean_difference": 0.25, "mean_absolute_difference_as_percent_of_the_mean_size": 2.4, "mean_absolute_difference_in_changes_between_members_as_percent_of_their_mean_size": 57.6}, "B2GP-PLYP-D3(BJ) against ωB97M-V": {"on_each_member's_sign": {"agree": 3, "disagree": 0}, "on_each_pair's_order": {"agree": 3, "disagree": 0}, "mean_difference": 0.0567, "mean_absolute_difference_as_percent_of_the_mean_size": 1.3, "mean_absolute_difference_in_changes_between_members_as_percent_of_their_mean_size": 35.3}, "CCSD(T) against ωB97M-V": {"on_each_member's_sign": {"agree": 3, "disagree": 0}, "on_each_pair's_order": {"agree": 3, "disagree": 0}, "mean_difference": 0.17, "mean_absolute_difference_as_percent_of_the_mean_size": 1.7, "mean_absolute_difference_in_changes_between_members_as_percent_of_their_mean_size": 32.9}}}, {"quantity": "the threshold at 0 K of dissociative attachment, with the electron on what remains, in eV", "methods_and_checks": ["A threshold is the least energy that an electron has to bring for the parts at rest, with no barrier or resonance calculated, and a negative one means that the step gives out energy. Single points in PySCF, in a triple-zeta basis with diffuse functions (quadruple zeta for CCSD(T)), on ωB97X-D3(BJ) structures, with a shared spin–orbit shift and, unless the value is vertical, zero-point energy. A member may never have been made. Each ion has the lowest form that any start reached. Other isomers weren't searched for, and may lie lower. Thresholds of attachment aren't checked against measurements."], "members": [{"member": "e⁻ + Ru(OMe) → Ru⁻ + OCH3", "note": "One determinant may give only part of the spin–orbit lowering of the free Ru⁻, so thresholds that produce it may be too high.", "ωB97M-V": 1.94, "PBE0-D3(BJ)": 1.86, "r²SCAN-D4": 1.97, "B2GP-PLYP-D3(BJ)": 1.92, "CCSD(T)": 1.76}, {"member": "e⁻ + Ru(OMe)2 → Ru(OMe)⁻ + OCH3", "note": "The triplet of Ru(OMe)⁻ lies too close to its quintet to be sure of its spin.", "ωB97M-V": 2.48, "PBE0-D3(BJ)": 2.5, "r²SCAN-D4": 2.49, "B2GP-PLYP-D3(BJ)": 2.56, "CCSD(T)": 2.44}, {"member": "e⁻ + Ru(OMe)3 → Ru(OMe)2⁻ + OCH3", "ωB97M-V": 1.21, "PBE0-D3(BJ)": 1.33, "r²SCAN-D4": 1.54, "B2GP-PLYP-D3(BJ)": 1.41, "CCSD(T)": 1.35}], "agreement": {"margin": 0.05, "all methods": {"on_each_member's_sign": {"agree": 3, "disagree": 0}, "on_each_pair's_order": {"agree": 3, "disagree": 0}}, "PBE0-D3(BJ) against ωB97M-V": {"on_each_member's_sign": {"agree": 3, "disagree": 0}, "on_each_pair's_order": {"agree": 3, "disagree": 0}, "mean_difference": 0.02, "mean_absolute_difference_as_percent_of_the_mean_size": 3.9, "mean_absolute_difference_in_changes_between_members_as_percent_of_their_mean_size": 15.7}, "r²SCAN-D4 against ωB97M-V": {"on_each_member's_sign": {"agree": 3, "disagree": 0}, "on_each_pair's_order": {"agree": 3, "disagree": 0}, "mean_difference": 0.123, "mean_absolute_difference_as_percent_of_the_mean_size": 6.6, "mean_absolute_difference_in_changes_between_members_as_percent_of_their_mean_size": 25.2}, "B2GP-PLYP-D3(BJ) against ωB97M-V": {"on_each_member's_sign": {"agree": 3, "disagree": 0}, "on_each_pair's_order": {"agree": 3, "disagree": 0}, "mean_difference": 0.0867, "mean_absolute_difference_as_percent_of_the_mean_size": 5.3, "mean_absolute_difference_in_changes_between_members_as_percent_of_their_mean_size": 17.3}, "CCSD(T) against ωB97M-V": {"on_each_member's_sign": {"agree": 3, "disagree": 0}, "on_each_pair's_order": {"agree": 3, "disagree": 0}, "mean_difference": -0.0267, "mean_absolute_difference_as_percent_of_the_mean_size": 6.4, "mean_absolute_difference_in_changes_between_members_as_percent_of_their_mean_size": 25.2}}}]}